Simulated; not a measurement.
{"formula": "Sr5P8", "space_group": "C2/m", "property": "electronic permittivity and Born charges", "method": {"name": "HSE06 perturbation theory, with the ions held, on the structure from r²SCAN+rVV10", "program": "dft", "known_error": "In our tests of HSE06 on 19 crystals without moments, the electronic permittivity was typically 2% from the measured one, and at worst 35% too low."}, "notes": ["The indices and the reflectance, at normal incidence, hold well below the gap and above the vibrations, and the polarisability is by Clausius and Mossotti's relation. A single permittivity is a mean over directions, and the single index and the reflectance follow from the mean electronic permittivity. The principal indices are listed lowest first, and the birefringence is their spread.", "Tensors have x along a and y in the plane of a and b, and a Born tensor is that of the atom at its site's listed position, with a row for each direction of the field. An element's sites are numbered in the structure's order.", "The structure's stability wasn't tested in HSE06.", "The remaining notes are on the crystal's structure and ground state.", "The gap in r²SCAN+rVV10 is typically 20 to 30% too narrow, by our tests."], "caution": "Some of these results are doubtful; see the notes after them.", "structure": {"cell": {"a": 7.219, "b": 12.406, "c": 7.826, "beta": 108.19}, "sites": [["Sr", "2a", 0, 0, 0], ["Sr", "4g", 0, 0.3234, 0], ["Sr", "4h", 0, 0.1651, 0.5], ["P", "4i", 0.2891, 0, 0.7391], ["P", "4i", 0.4481, 0, 0.3393], ["P", "8j", 0.2245, 0.3527, 0.7352]], "relaxed_in": "r²SCAN+rVV10", "starting_structure": "a calculated one, made by putting other elements into a structure from the Materials Project or the Crystallography Open Database and relaxing it with the learned potential PET-OMat"}, "values": {"electronic_permittivity": 7.46, "refractive_index": 2.73, "principal_refractive_indices": [2.724, 2.726, 2.743], "birefringence": 0.019, "reflectance_below_the_gap": 0.215, "electronic_polarisability_Å3_per_formula_unit": 54.3, "electronic_permittivity_tensor": [[7.43, 0, 0.02], [0, 7.43, 0], [0.02, 0, 7.52]], "born_charges_e": [{"site": "Sr1", "mean": 2.59, "tensor": [[3.36, 0, 0.06], [0, 1.34, 0], [0.15, 0, 3.07]]}, {"site": "Sr2", "mean": 2.54, "tensor": [[1.81, 0, 0.05], [0, 2.79, 0], [-0.02, 0, 3.02]]}, {"site": "Sr3", "mean": 2.24, "tensor": [[2.51, 0, 0.05], [0, 2.48, 0], [-0.01, 0, 1.72]]}, {"site": "P1", "mean": -2.6, "tensor": [[-3.27, 0, 0.37], [0, -2.13, 0], [0.71, 0, -2.39]]}, {"site": "P2", "mean": 1.81, "tensor": [[2.24, 0, -0.08], [0, 2.14, 0], [-0.03, 0, 1.07]]}, {"site": "P3", "mean": -2.65, "tensor": [[-2.49, 0.51, -0.21], [0.53, -2.97, 0.37], [-0.36, 0.57, -2.47]]}]}, "ground_state": {"method": "r²SCAN+rVV10", "program": "dft", "energy_above_hull_meV_per_atom": 5, "magnetic_order": "none"}, "notes_on_the_results": {"notes": ["Where the gap without exact exchange is narrow or closed, as it is here, HSE06's electronic permittivity can be far off."]}, "run_times": {"this_property": ["HSE06 single point (13 atoms, 3×3×3 k-mesh): 10 s on 16 vCPUs (AMD EPYC).", "HSE06 DFPT permittivity and Born charges with their ground state (13 atoms, 3×3×3 k-mesh, further k-points of its own for the field's response): 3.5 min on 32 vCPUs (Intel Xeon).", "Together these used 1.9 vCPU-hours."]}}